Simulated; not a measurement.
{"formula": "MoP", "space_group": "P-6m2", "property": "dilute substitutional solute", "of": {"solute": "Y"}, "method": {"name": "r²SCAN supercell, relaxed in a fixed cell and corrected for its strain", "program": "dft", "known_error": "In pure non-magnetic metals, plain r²SCAN missed 22 measured heats of solution by 0.13 eV on average and up to 0.5, 32 changes of volume by 0.6 Å³ and up to 3.8, with transition metals' the worst, and 18 bindings with a vacancy by 0.07 eV and up to 0.2, and all three heats at saturation were 0.3 to 0.7 eV too high; no compound was checked."}, "notes": ["One atom of Y took the place of one of Mo or P in a supercell of 54 atoms that repeats every 9.5 Å, and the atoms were relaxed in the fixed cell. Each of two unlike sites was calculated.", "No site between the atoms was calculated. Each relaxation kept its starting symmetry, so a lower form with less would have been missed. Zero-point motion and the entropy of vibrations are left out."], "caution": "Some of these results are doubtful; see the notes after them.", "values": {"replaces": "Mo", "heat_of_solution_from_its_element_eV": -0.67, "chemical_potential_of_the_replaced_atom_for_that_heat_from_its_element_eV": -1.16, "heat_of_solution_at_saturation_eV": 2.82, "change_of_volume_Å3_per_solute_atom": 12.7, "strongest_binding_with_a_neighbouring_vacancy_that_is_not_rare_at_that_chemical_potential_eV": 0.49, "that_vacancy_is_of": "Mo"}, "structure": {"cell": {"a": 3.235, "c": 3.182}, "sites": [["Mo", "1a", 0, 0, 0], ["P", "1d", "1/3", "2/3", 0.5]], "relaxed_in": "r²SCAN", "starting_structure": "a measured one from the Crystallography Open Database"}, "ground_state": {"method": "r²SCAN", "program": "dft", "energy_above_hull_meV_per_atom": 0, "magnetic_order": "none"}, "notes_on_the_results": {"notes": ["Its heat of solution on Mo is −0.67 eV, counted from hcp Y (space group P6_3/mmc, ferromagnetic in r²SCAN, unlike the real metal; the moments lower it by about 40 meV per atom), so dissolving it gives off heat. That is for the growth of the host that favours the solute most, with a chemical potential, counted from the element at 0 K, of −1.16 eV for Mo, in equilibrium with solid MoP₂ from the Materials Project. It would be 4.14 eV on P, in the growth that favours each. So those differences aren't site preferences. In a growth in which the host is poorest in Mo, the Y prefers the site of Mo to that of P by 5.98 eV. In a growth in which the host is poorest in P, the Y prefers the site of Mo to that of P by 3.65 eV. At saturation the heat on Mo is 2.82 eV, with chemical potentials, counted from the elements at 0 K, of −2.33 eV for Y and 0.00 eV for Mo, in equilibrium with solid YP from the Materials Project. The higher that is, the less dissolves.", "Relaxing moves the nearest atoms: 6 P by 0.14 Å outwards on average. By the cell's stress and the host's bulk modulus, each atom of Y would swell the crystal by 12.7 Å³, or 88% of a mean atom's volume. For the fixed cell's strain, 0.10 eV has been taken off its energy there. For so large a misfit, larger cells changed the heats by up to 0.2 eV in our tests. No moment was put on the solute.", "Its binding energy with a vacancy of Mo at 3.23 Å is 0.49 eV, so they attract. There the Y, which is on Mo, moves 0.10 Å towards the empty site. With other neighbours it is 0.71 eV for P at 2.45 Å and −0.64 eV for Mo at 3.18 Å. Each is counted from the solute and the vacancy in cells of their own, with every cell corrected for its strain. A lone vacancy takes 1.27 eV on Mo and 2.91 eV on P, in the growth for which the heat of solution is given. A kind that takes over 0.3 eV more than the cheapest is rare, and its binding doesn't count."]}, "run_times": {"this_property": ["Choice of a supercell: 3 s on 16 vCPUs (AMD EPYC).", "r²SCAN single point, 3 runs (2 atoms, 18×18×18 k-mesh): 6 to 9 s each on 4 vCPUs (AMD EPYC), summing to 21 s.", "r²SCAN single point, 14 runs: from 35 s (54 atoms, 3×3×3 k-mesh, spin-polarised) to 3.4 min (53 atoms, 6×6×6 k-mesh) on 16 vCPUs (AMD EPYC), summing to 18 min.", "r²SCAN relaxation in a fixed cell, 14 runs (3×3×3 k-mesh): from 23 s to 53 s (both of those: 54 atoms, 4 steps) on 16 vCPUs (AMD EPYC), summing to 7.8 min.", "Together these used 7.0 vCPU-hours.", "Its runs, timed or not, include those on the perfect crystal, but not any shared ones behind its elements' energies and its competing phases."]}}